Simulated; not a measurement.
{"formula": "AgAlS2", "space_group": "P3m1", "property": "a calculation that gave no result", "of": {"calculation": "band gap's change with temperature"}, "method": {"name": "the non-adiabatic theory of Allen, Heine and Cardona, with r²SCAN's electrons and harmonic phonons from displaced atoms in a supercell", "program": "VASP 6.6.1, and our DFT code for the ground state and the response to a field"}, "notes": ["The remaining notes are on the crystal's structure and ground state.", "The measured crystal that matches it was made under high pressure, and may be only metastable at normal pressure.", "A real form can lie above another if it is made at high pressure or temperature. DFT can also misrank two forms, as r²SCAN puts rutile above anatase, and hcp Co above bcc.", "r²SCAN puts Cu's and Ag's filled d levels too high, so such a compound's gap is typically 0.6 to 1.1 eV too narrow, and can close."], "structure": {"cell": {"a": 3.517, "c": 6.852}, "sites": [["Ag", "1a", 0, 0, 0], ["Al", "1b", "1/3", "2/3", 0.4652], ["S", "1a", 0, 0, 0.6462], ["S", "1c", "2/3", "1/3", 0.2614]], "relaxed_in": "r²SCAN", "starting_structure": "a measured one from the Crystallography Open Database"}, "ground_state": {"method": "r²SCAN", "program": "our DFT code", "energy_above_hull_meV_per_atom": 74, "magnetic_order": "none"}, "notes_on_the_results": {"notes": ["In r²SCAN it has an imaginary phonon, of 2i meV, away from Γ, so there are no harmonic vibrations to average over. So soft a mode depends on the functional and the meshes, and needn't mean that the crystal distorts. That phonon's wave vector is (0.333, 0.333, 0.5), in the reciprocal axes of the cell that is given.", "The remaining notes are on the crystal's structure and ground state.", "The crystal lies 74 meV per atom above another structure of this formula, a measured one (COD 1509153) in space group I-42d."]}, "run_times": {"this_calculation": ["Our DFT code, r²SCAN single point (4 atoms, 243 k-points): 8 s on 4 vCPUs (AMD EPYC).", "Our DFT code, r²SCAN DFPT permittivity and Born charges with their ground state (4 atoms, 243 k-points, further k-points of its own for the field's response): 40 s on 4 vCPUs (AMD EPYC).", "The learned potential PET-OMAD, relaxation, and quasi-harmonic phonons in supercells (4-atom unit cell): 44 s on 4 vCPUs (AMD EPYC).", "The learned potential PET-MAD, relaxation, and quasi-harmonic phonons in supercells (4-atom unit cell): 50 s on 4 vCPUs (AMD EPYC)."]}}